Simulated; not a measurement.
{"film": "amorphous Ga–Zn oxide (Ga:Zn = 5:1)", "defect": "one added H", "series": "Added H atoms in amorphous Ga–Zn oxide (Ga:Zn = 5:1), from site to site", "method": "Plane-wave PAW DFT in our DFT code, at the one k-point (¼, ¼, ¼) and at the film's own fixed lattice. r²SCAN found the structures, with the middle of a smooth cutoff at 330 eV in the searches and then at 540 eV. HSE06, DD-PBE0 and HISS are single points at those structures, at 510 eV. DD-PBE0 has 1/ε∞ = 0.309 of exact exchange, by the film's calculated ε∞, and HISS is a double range-separated hybrid. An even number of electrons was relaxed without spin, and then tested for a lower magnetic state in r²SCAN, but in the hybrids only at saddles with a narrow gap. \"HSE06, relaxed\" is no single point, but has each structure converged again in HSE06. At each charge DFT relaxed starting structures about the site, and for a full shell that stayed there a learned potential proposed more. The lowest form at the site was taken, which needn't be the lowest in the cell. Where hops were searched, it then settled, step by step, into any lower minimum that it reaches with its electrons kept, either over less than 0.2 eV or, if that minimum is no hop away, by a way no higher than its lowest hop. Values are for the settled form unless they say otherwise. H was searched throughout one sphere, of radius 3.5 Å about an O, so its forms lie at different places. At +1 it's a hydroxyl. At −1 it was searched as H⁻ on metal, and separately as a hydroxyl beside two electrons that metals trap within 4.2 Å of the H, and a level takes the lower of those in each method unless it says otherwise. That second search mostly began by drawing two metals together as the O between them made way. It had no learned potential, hops or settling, so how fast its form arises is unknown, and charge 0 wasn't started from it. A hop moves an O or H by over 1.5 Å to another site, or changes what an H is bonded to. It keeps any trapped electrons at every minimum and saddle on its way, and in r²SCAN has a barrier back of at least 0.15 eV. Its barrier is r²SCAN's highest saddle over the start, with no zero-point energy or correction for images. Where it has several, those within 0.1 eV of that one were tested too, and some lower ones, as where its prefactor is large. Its rate adds the waiting time over any of them that lengthens the wait by a quarter or more in some method. An untested one may still be the slowest. A rate is along that one way, and counts no time in any minimum but the start. A hop's end may fall further. A single hop may be undone, so these aren't the activation energies of diffusion. Climbing-image nudged elastic bands (NEBs) ran towards the likeliest neighbouring minima. A saddle was sought at each hump, and any that converged was relaxed down both sides, until saddles, or NEBs with no hump, joined the two ends, or a few rounds had run. The lowest hops found are given, with each sort of end in turn. Rates are from harmonic transition-state theory with quantum modes and no thermal expansion, times Skodje and Truhlar's tunnelling factor for a parabolic barrier. A prefactor is one saddle's rate divided by exp(−barrier/kT), so it includes the zero-point energy, which the barrier leaves out. Every method's rate has r²SCAN's prefactor, in which any other mode within 15 cm⁻¹ of zero counts as 15. The modes are the whole cell's, at the lower cutoff. Structures and charges are r²SCAN's. In, Ga and Zn count as bonded to O within 2.65, 2.35 and 2.5 Å, and to H within 2.45, 2.2 and 2.25. A bond to O is broken or made if it passes that by 0.15 Å on both sides. Coordinates are in Å from the O, the vacant site, the H or the middle of two H.", "film's_making": "The film is modelled by 8 cubic, periodic and stoichiometric cells of 174 atoms, with no surface and no hydrogen of their own. A learned potential cooled each from a melt, at 10 K/ps from 1,900 to 700 K, at no pressure. r²SCAN relaxed the cells to zero pressure, though a cube keeps a shear stress of about 1 GPa, and aged them: it put a vacancy (neutral, and +2) or a proton at each O, or a hydride beside each metal atom, relaxed, undid that and relaxed again, and kept any form that was over 0.04 eV lower with no O–O or metal–metal bond. A wider search can still find lower ones. A sputtered or ALD film isn't made so, and its structure may differ.", "known_errors": "At 34 sites r²SCAN's search was repeated with twice the effort and another seed. Of their 50 lowest barriers, 37 stayed within 0.05 eV. The rest moved by a median of 24%, and three several-fold, mostly as the defect began in another form. At the full cutoff and with opposite finite differences, 12 hops' r²SCAN prefactors moved by 0.08 of a decade (root mean square; 20%), but the harmonic approximation itself wasn't tested. Converged again in cells eight times as large, in r²SCAN at the lower cutoff, 61 barriers moved by 0.10 eV (root mean square; 12% of their mean), and most where the defect rearranges the film widely. Nine more had saddles whose filled level lay over r²SCAN's conduction edge or within 0.3 eV of it, and at least four of those ionised. Even with their electrons kept at the defect, the nine fell by 25% on average (17% in HSE06 at those structures), and two by over 75%. At the same structures, 31 r²SCAN barriers differed in VASP by 0.05 eV (root mean square; 6%). Against the RPA at the same structures, 36 barriers of defects with H were on average 12% lower in r²SCAN, and 7 to 8% in HSE06 and DD-PBE0, while HISS's scattered by 12%. For 24 of bare vacancies, the root mean square difference was 5% in HSE06 and DD-PBE0, 10% in r²SCAN and 14% in HISS. ", "lab_check": "We found no measurement of single hops in a film, or of H⁻'s, so only H⁺'s long-range diffusion was tested. For H⁺ in crystalline In₂O₃, HSE06's diffusivity at 450 °C was 6 times the measured one, within our bar of 30 times, but its activation energy was 44% (0.21 eV) too high, which misses our bar of 25%. In amorphous InGaZnO₄, HSE06's diffusivity (a geometric mean of eight cells) was off from four measured ones by a factor of 12 (from the logarithms' root mean square), within the bar of 30, being about 12 times too low at 100 °C and 19 times too high at 400. Its activation energy was 54% (0.44 eV) over the slope through those four, which misses the bar of 25%, and the other methods' were 46 to 68% over. The search was widened after the first comparison, in which HSE06 had a factor of 14 and 61%. The four are from one study, by way of a later paper's figure, of films rich in H whose ratio we took to be 1:1:1, and don't lie on one line: deuterium's slope up to 200 °C is 0.89 eV, and H's from 300 °C is 1.29. In crystalline ZnO, where we set no bar as measured slopes disagree, HSE06's diffusivity at 300 °C was about 85 times two measured ones, which traps may lower. Models of films' anneals and transistors' drift that were built on like calculations have missed their tests against measurements.", "cell": {"atoms": "Ga60 Zn12 O102", "side_Å": 12.78, "film's_density_g/cm³": 5.2}, "site": "cell 6, site 141, an O that was chosen at random, apart from its cell's others", "charges": [{"charge": "+1", "start": {"hydrogen_is": "a hydroxyl", "hydrogen": [{"nearest_O_Å": 1.009, "next_O_Å": 1.6, "between_those_O_Å": 2.58, "nearest_O's_metals": "Ga at 1.87 Å (4 O), Ga at 1.91 Å (4 O)", "Bader_charge_e": 0.64}]}, "search": "16 relaxations at neighbouring places, 28 NEBs and 31 saddles", "hops": [{"hop": "the proton moves to another O", "saddles_on_the_way": 2, "at_the_highest": "H turns on its O", "H_moves_Å": [3.13], "film's_change": {"furthest_move": "O by 0.46 Å", "bonds_broken": "1 Ga–O"}, "saddle": {"its_unstable_mode_moves_most": "H", "hydrogen": [{"nearest_O_Å": 0.968, "next_O_Å": 2.25, "between_those_O_Å": 2.95, "nearest_O's_metals": "Ga at 1.86 Å (4 O), Ga at 1.89 Å (4 O)", "Bader_charge_e": 0.61}], "atoms_within_3.5_Å_of_the_moving_H_xyz": "H 0.00 0.00 0.00; O 0.44 -0.08 -0.86; O -2.21 0.05 0.43; Ga 0.20 1.59 -1.71; Ga -1.61 -1.66 0.68; Ga 0.37 -1.74 -1.69; O -0.85 2.46 -0.58; O -0.28 -1.75 2.07; O -1.11 -2.47 -0.90; O 2.76 0.62 0.45; Ga -0.98 2.63 1.24; O -0.84 1.59 2.73; O 2.01 1.96 -1.80; Ga -3.10 0.58 -1.10", "imaginary_wavenumber_cm⁻¹": 358}, "end": {"hydrogen_is": "a hydroxyl", "hydrogen": [{"nearest_O_Å": 0.99, "next_O_Å": 1.73, "between_those_O_Å": 2.67, "nearest_O's_metals": "Ga at 1.92 Å (4 O), Ga at 1.95 Å (5 O)", "Bader_charge_e": 0.61}]}, "end_over_the_start_eV": {"r²SCAN": 0.23, "HSE06": 0.23, "DD-PBE0": 0.2, "HISS": 0.17, "HSE06, relaxed": 0.23}, "barrier_eV": {"r²SCAN": 0.55, "HSE06": 0.56, "DD-PBE0": 0.53, "HISS": 0.47, "HSE06, relaxed": 0.56}, "barrier's_range_across_methods": {"eV": 0.1, "percent_of_their_mean": 18}, "zero-point_change_eV": 0.0, "other_saddles_that_slow_it": [{"over_r²SCAN's_highest_eV": {"r²SCAN": -0.11, "HSE06": -0.13, "DD-PBE0": -0.12, "HISS": -0.12}, "imaginary_wavenumber_cm⁻¹": 542, "zero-point_change_eV": -0.07, "prefactor_THz": {"100 °C": 19.0, "250 °C": 10.0, "400 °C": 7.5}}], "rates": {"100 °C": {"prefactor_THz": 10.0, "log10_of_the_rate_per_second": {"r²SCAN": 5.5, "HSE06": 5.4, "DD-PBE0": 5.9, "HISS": 6.7, "HSE06, relaxed": 5.4}, "range_in_decades": 1.3, "H's_rate_over_D's": 1.2}, "250 °C": {"prefactor_THz": 13.0, "log10_of_the_rate_per_second": {"r²SCAN": 7.7, "HSE06": 7.7, "DD-PBE0": 8.0, "HISS": 8.6, "HSE06, relaxed": 7.7}, "range_in_decades": 0.9, "H's_rate_over_D's": 1.3}, "400 °C": {"prefactor_THz": 15.0, "log10_of_the_rate_per_second": {"r²SCAN": 8.9, "HSE06": 8.9, "DD-PBE0": 9.1, "HISS": 9.6, "HSE06, relaxed": 8.9}, "range_in_decades": 0.7, "H's_rate_over_D's": 1.3}}, "notes": ["Its rates, and H's over D's (in r²SCAN), count the other saddle given too, while the barrier and the prefactor beside them are those of r²SCAN's highest alone. A height over it is from single points at both saddles, as the search left them, with spin tested only at a narrow gap. Relaxed HSE06 takes HSE06's."]}, {"hop": "the proton moves to another O", "saddles_on_the_way": 2, "H_moves_Å": [4.17], "film's_change": {"furthest_move": "O by 0.40 Å", "bonds_broken": "1 Ga–O"}, "saddle": {"its_unstable_mode_moves_most": "H", "hydrogen": [{"nearest_O_Å": 1.206, "next_O_Å": 1.25, "between_those_O_Å": 2.46, "nearest_O's_metals": "Ga at 1.84 Å (4 O), Ga at 1.85 Å (4 O)", "Bader_charge_e": 0.62}], "atoms_within_3.5_Å_of_the_moving_H_xyz": "H 0.00 0.00 0.00; O 1.08 0.13 0.53; O -1.14 -0.03 -0.52; Ga 1.74 -1.44 -0.16; O 0.27 -2.21 0.66; Ga 1.48 1.84 -0.08; Ga -1.96 1.14 0.69; O 0.56 1.69 -1.70; Ga -0.15 -1.26 2.22; O -1.28 0.27 2.24; Ga 0.42 0.03 -2.62; O 1.76 -1.12 -1.97; O 0.41 2.77 1.00; Ga -2.32 -0.65 -1.82; O -2.16 2.71 -0.30", "imaginary_wavenumber_cm⁻¹": 827}, "end": {"hydrogen_is": "a hydroxyl", "hydrogen": [{"nearest_O_Å": 1.003, "next_O_Å": 1.62, "between_those_O_Å": 2.61, "nearest_O's_metals": "Ga at 1.90 Å (4 O), Ga at 1.93 Å (4 O)", "Bader_charge_e": 0.64}]}, "end_over_the_start_eV": {"r²SCAN": -0.1, "HSE06": -0.09, "DD-PBE0": -0.09, "HISS": -0.11, "HSE06, relaxed": -0.09}, "barrier_eV": {"r²SCAN": 0.95, "HSE06": 0.98, "DD-PBE0": 0.97, "HISS": 0.96, "HSE06, relaxed": 0.98}, "barrier's_range_across_methods": {"eV": 0.02, "percent_of_their_mean": 2}, "zero-point_change_eV": -0.09, "rates": {"100 °C": {"prefactor_THz": 200.0, "log10_of_the_rate_per_second": {"r²SCAN": 1.4, "HSE06": 1.1, "DD-PBE0": 1.2, "HISS": 1.4, "HSE06, relaxed": 1.1}, "range_in_decades": 0.3, "H's_rate_over_D's": 3.7}, "250 °C": {"prefactor_THz": 80.0, "log10_of_the_rate_per_second": {"r²SCAN": 4.7, "HSE06": 4.5, "DD-PBE0": 4.6, "HISS": 4.7, "HSE06, relaxed": 4.5}, "range_in_decades": 0.2, "H's_rate_over_D's": 2.5}, "400 °C": {"prefactor_THz": 51.0, "log10_of_the_rate_per_second": {"r²SCAN": 6.6, "HSE06": 6.4, "DD-PBE0": 6.5, "HISS": 6.5, "HSE06, relaxed": 6.4}, "range_in_decades": 0.2, "H's_rate_over_D's": 2.0}}}, {"hop": "the proton moves to another O", "saddles_on_the_way": 1, "H_moves_Å": [2.84], "film's_change": {"furthest_move": "O by 0.39 Å"}, "saddle": {"its_unstable_mode_moves_most": "H", "hydrogen": [{"nearest_O_Å": 1.158, "next_O_Å": 1.29, "between_those_O_Å": 2.42, "nearest_O's_metals": "Ga at 1.88 Å (4 O), Zn at 2.06 Å (5 O), Ga at 2.09 Å (5 O)", "Bader_charge_e": 0.61}], "atoms_within_3.5_Å_of_the_moving_H_xyz": "H 0.00 0.00 0.00; O 1.11 -0.05 -0.34; O -1.06 0.19 0.72; Ga 1.33 1.40 0.83; Ga -1.76 -1.40 0.25; Zn 1.80 -1.74 0.63; Ga -1.78 1.82 0.39; O -0.33 -2.49 0.61; O -0.04 2.58 0.38; O -1.79 -1.08 -1.56; Ga 1.67 -0.06 -2.35; O 0.79 1.16 2.56; O 1.18 -1.91 -2.32; Ga -0.61 -2.23 -2.45; O 1.83 1.90 -2.19", "imaginary_wavenumber_cm⁻¹": 625}, "end": {"hydrogen_is": "a hydroxyl", "hydrogen": [{"nearest_O_Å": 0.975, "next_O_Å": 2.07, "between_those_O_Å": 3.0, "nearest_O's_metals": "Ga at 1.89 Å (4 O), Zn at 2.13 Å (5 O), Ga at 2.25 Å (5 O)", "Bader_charge_e": 0.58}]}, "end_over_the_start_eV": {"r²SCAN": 0.7, "HSE06": 0.73, "DD-PBE0": 0.74, "HISS": 0.78, "HSE06, relaxed": 0.73}, "barrier_eV": {"r²SCAN": 0.99, "HSE06": 1.0, "DD-PBE0": 1.01, "HISS": 1.06, "HSE06, relaxed": 1.0}, "barrier's_range_across_methods": {"eV": 0.07, "percent_of_their_mean": 7}, "zero-point_change_eV": -0.09, "rates": {"100 °C": {"prefactor_THz": 94.0, "log10_of_the_rate_per_second": {"r²SCAN": 0.5, "HSE06": 0.4, "DD-PBE0": 0.3, "HISS": -0.4, "HSE06, relaxed": 0.5}, "range_in_decades": 0.9, "H's_rate_over_D's": 2.6}, "250 °C": {"prefactor_THz": 44.0, "log10_of_the_rate_per_second": {"r²SCAN": 4.1, "HSE06": 4.0, "DD-PBE0": 3.9, "HISS": 3.4, "HSE06, relaxed": 4.0}, "range_in_decades": 0.6, "H's_rate_over_D's": 2.1}, "400 °C": {"prefactor_THz": 30.0, "log10_of_the_rate_per_second": {"r²SCAN": 6.0, "HSE06": 6.0, "DD-PBE0": 5.9, "HISS": 5.5, "HSE06, relaxed": 6.0}, "range_in_decades": 0.5, "H's_rate_over_D's": 1.8}}}]}, {"charge": "−1", "start": {"hydrogen_is": "H on metal", "hydrogen": [{"nearest_O_Å": 2.248, "its_metals": "Zn at 1.62 Å (3 O), Ga at 1.76 Å (4 O)", "Bader_charge_e": -0.48}]}, "search": "62 relaxations at neighbouring places, 22 NEBs and 26 saddles", "ionising": "It can give electrons to the conduction band, as it becomes a hydroxyl. In r²SCAN the lowest such way found has its top 1.01 eV over the start. That is only an upper bound, and has no rate, since the band lies well over its true edge at this k-point.", "hops": [{"hop": "H moves among the metals", "saddles_on_the_way": 1, "H_moves_Å": [2.69], "film's_change": {"furthest_move": "O by 1.66 Å", "move_over_0.5_Å": "4 O and 3 Ga", "bonds_broken": "3 Ga–O and 1 Zn–O", "bonds_made": "1 Ga–O and 2 Zn–O"}, "saddle": {"its_unstable_mode_moves_most": "O", "hydrogen": [{"nearest_O_Å": 2.396, "its_metals": "Ga at 1.74 Å (4 O), Zn at 1.77 Å (3 O)", "Bader_charge_e": -0.46}], "moving_O's_metals": "Ga at 1.79 Å (4 O), Ga at 1.87 Å (4 O)", "atoms_within_3.5_Å_of_the_moving_O_xyz": "O 0.00 0.00 0.00; Ga 1.69 -0.60 -0.05; Ga -1.08 -0.35 1.48; H -0.76 1.33 1.85; Zn 0.70 2.16 1.30; O -0.58 1.62 -1.98; Ga -1.96 0.35 -1.99; O -1.57 -2.12 1.01; O 2.41 0.33 -1.49; O 0.23 -0.93 2.73; O 1.78 -2.42 -0.11; O 2.70 0.02 1.41; Zn 0.09 -3.17 0.77; O -3.22 -0.15 -0.74; Ga -1.05 3.07 -0.89; Ga 1.67 0.14 3.01; O -1.35 -1.03 -3.06", "imaginary_wavenumber_cm⁻¹": 134}, "end": {"hydrogen_is": "H on metal", "hydrogen": [{"nearest_O_Å": 2.459, "its_metals": "Ga at 1.56 Å (3 O)", "Bader_charge_e": -0.4}]}, "end_over_the_start_eV": {"r²SCAN": 0.05, "HSE06": -0.03, "DD-PBE0": -0.13, "HISS": -0.31, "HSE06, relaxed": -0.04}, "barrier_eV": {"r²SCAN": 0.65, "HSE06": 0.62, "DD-PBE0": 0.61, "HISS": 0.57, "HSE06, relaxed": 0.63}, "barrier's_range_across_methods": {"eV": 0.07, "percent_of_their_mean": 12}, "zero-point_change_eV": 0.01, "rates": {"100 °C": {"prefactor_THz": 6.7, "log10_of_the_rate_per_second": {"r²SCAN": 4.1, "HSE06": 4.4, "DD-PBE0": 4.6, "HISS": 5.1, "HSE06, relaxed": 4.4}, "range_in_decades": 1.0, "H's_rate_over_D's": 1.1}, "250 °C": {"prefactor_THz": 7.0, "log10_of_the_rate_per_second": {"r²SCAN": 6.6, "HSE06": 6.8, "DD-PBE0": 7.0, "HISS": 7.3, "HSE06, relaxed": 6.8}, "range_in_decades": 0.7, "H's_rate_over_D's": 1.1}, "400 °C": {"prefactor_THz": 7.1, "log10_of_the_rate_per_second": {"r²SCAN": 8.0, "HSE06": 8.2, "DD-PBE0": 8.3, "HISS": 8.6, "HSE06, relaxed": 8.2}, "range_in_decades": 0.6, "H's_rate_over_D's": 1.1}}}, {"hop": "from H on metal to a hydroxyl", "saddles_on_the_way": 2, "H_moves_Å": [3.87], "film's_change": {"furthest_move": "O by 1.37 Å", "move_over_0.5_Å": "3 O and 1 Zn", "bonds_broken": "2 Ga–O and 1 Zn–O", "bonds_made": "2 Zn–O"}, "saddle": {"its_unstable_mode_moves_most": "H", "hydrogen": [{"nearest_O_Å": 1.432, "next_O_Å": 2.82, "between_those_O_Å": 4.1, "nearest_O's_metals": "Ga at 1.81 Å (4 O), Ga at 1.98 Å (4 O)", "its_metals": "Zn at 1.69 Å (3 O), Ga at 1.73 Å (4 O)", "Bader_charge_e": -0.07}], "atoms_within_3.5_Å_of_the_moving_H_xyz": "H 0.00 0.00 0.00; O -0.88 1.10 -0.25; Zn 0.67 -1.46 0.52; Ga -1.03 -0.61 -1.24; Ga -1.20 1.45 1.50; O 2.60 -1.06 -0.15; O 2.05 1.79 -0.74; O -0.68 0.51 -2.76; O 0.48 2.33 1.80; O -1.21 0.22 2.85; O 1.04 -1.71 2.42; Zn 1.29 1.29 -2.61; O -2.80 -1.15 -1.03; Ga 3.21 0.68 0.11; O -0.68 -2.16 -2.42; O -0.04 -3.36 -0.02; Ga 1.31 3.09 0.32", "imaginary_wavenumber_cm⁻¹": 934}, "end": {"hydrogen_is": "a hydroxyl", "hydrogen": [{"nearest_O_Å": 0.97, "next_O_Å": 1.95, "between_those_O_Å": 2.91, "nearest_O's_metals": "Ga at 1.85 Å (5 O), Ga at 2.24 Å (4 O)", "Bader_charge_e": 0.57}], "trapped_electrons": {"of_the_highest_filled_level": "Zn with 3 O has 23% (and gains 0.54 e), Ga with 4 O has 21% (and gains 0.62 e)", "closest_of_those_metals": "Zn–Ga at 2.33 Å, against 3.00 in the perfect film"}}, "end_over_the_start_eV": {"r²SCAN": 0.39, "HSE06": 0.36, "DD-PBE0": 0.4, "HISS": 0.42, "HSE06, relaxed": 0.36}, "barrier_eV": {"r²SCAN": 1.75, "HSE06": 1.82, "DD-PBE0": 1.89, "HISS": 1.97, "HSE06, relaxed": 1.82}, "barrier's_range_across_methods": {"eV": 0.22, "percent_of_their_mean": 12}, "zero-point_change_eV": -0.06, "rates": {"100 °C": {"prefactor_THz": 120.0, "log10_of_the_rate_per_second": {"r²SCAN": -9.6, "HSE06": -10.6, "DD-PBE0": -11.5, "HISS": -12.5, "HSE06, relaxed": -10.6}, "range_in_decades": 3.0, "H's_rate_over_D's": 2.6}, "250 °C": {"prefactor_THz": 64.0, "log10_of_the_rate_per_second": {"r²SCAN": -3.1, "HSE06": -3.8, "DD-PBE0": -4.4, "HISS": -5.2, "HSE06, relaxed": -3.8}, "range_in_decades": 2.1, "H's_rate_over_D's": 1.9}, "400 °C": {"prefactor_THz": 49.0, "log10_of_the_rate_per_second": {"r²SCAN": 0.6, "HSE06": 0.0, "DD-PBE0": -0.5, "HISS": -1.1, "HSE06, relaxed": 0.0}, "range_in_decades": 1.6, "H's_rate_over_D's": 1.6}}}]}], "note_on_the_runs": "A run of rough relaxations has up to four, with the time of all and the steps of the longest.", "run_times": ["rough r²SCAN relaxations of a search, in our DFT code, 22 runs (175 atoms): 159 to 1,395 s each on 4 vCPUs (AMD EPYC, Intel Xeon).", "rough r²SCAN bands, with their saddles and descents, in our DFT code, 33 runs (175 atoms): 279 to 9,168 s each on 4 vCPUs (AMD EPYC, Intel Xeon).", "rough r²SCAN bands, with their saddles and descents, in our DFT code, 5 runs (175 atoms): 16 to 53 s each on one H100.", "rough r²SCAN bands, with their saddles and descents, in our DFT code, 12 runs (175 atoms): 269 to 2,381 s each on 8 vCPUs (AMD EPYC, Intel Xeon).", "r²SCAN saddle search and single point, in our DFT code, 6 runs (175 atoms): 272 to 794 s each on 8 vCPUs (AMD EPYC, Intel Xeon).", "single points in HSE06, DD-PBE0, HISS, with the search for lower states, in our DFT code, 10 runs (175 atoms): 40 to 65 s each on one H100.", "HSE06 saddle search and single point, in our DFT code, 5 runs (175 atoms): 25 to 36 s each on one H100.", "r²SCAN relaxation and single point, in our DFT code, 5 runs (175 atoms): 170 to 602 s each on 8 vCPUs (AMD EPYC, Intel Xeon).", "HSE06 relaxation and single point, in our DFT code, 5 runs (175 atoms): 21 to 34 s each on one H100.", "the whole cell's rough r²SCAN force constants, by finite differences, in our DFT code, 4 runs (175 atoms): 194 to 233 s each on one H100.", "the whole cell's rough r²SCAN force constants, by finite differences, in our DFT code, 4 runs (175 atoms): 4,322 to 5,572 s each on 16 vCPUs (AMD EPYC, Intel Xeon).", "single points in r²SCAN, HSE06, DD-PBE0, HISS, with the search for lower states, in our DFT code, 2 runs (175 atoms): 44 to 61 s each on one H100."]}